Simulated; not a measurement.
{"formula": "Te2O3F2", "space_group": "P-1", "property": "surface energy and band edges", "of": {"face": "(1 -1 0)", "termination": "O, with O at 0.39 Å and TeF at 0.58 Å beneath it as cut"}, "method": {"name": "r²SCAN+rVV10 on a slab, with HSE06 for the band edges that are marked so", "program": "dft", "known_error": "In our tests on ten faces, ionisation energies were on average 0.4 eV off in HSE06 and 0.8 in r²SCAN, and up to 1.1 and 1.7 too low (MgO), and seven faces' affinities 0.3 and 0.4 eV off on average, and up to 0.9 and 1.2; the surface energy is untested."}, "notes": ["The band edges are the crystal's own, and leave out the face's states in the gap.", "Layers, chains or molecules can stay where the learned potential left them, with forces under the limit, so the outer atoms' moves are unsure.", "The cut breaks 4.0 Te–O (2.45 Å) bonds per nm², for the two new faces together.", "The slab is bare and stoichiometric. A learned potential (PET-OMat) chose its cut and starting positions, from which r²SCAN+rVV10 relaxed it, with its middle held. A reconstruction may have been missed.", "The values leave out spin–orbit coupling.", "The remaining notes are on the crystal's structure and ground state.", "The gap in r²SCAN+rVV10 is typically 20 to 30% too narrow, by our tests."], "values": {"surface_energy_J_per_m2": 0.34, "ionisation_energy_eV": 6.69, "electron_affinity_eV": 2.87, "ionisation_energy_hse06_eV": 7.21, "electron_affinity_hse06_eV": 2.56, "gap_at_face_eV": 3.67, "empty_surface_states_below_conduction_bottom_eV": 0.14, "tensile_surface_stress_averaged_over_directions_N_per_m": -0.1, "outer_atoms_move_out_from_slab_middle_A": {"O": 0.0}}, "structure": {"cell": {"a": 5.073, "b": 6.225, "c": 6.821, "alpha": 98.32, "beta": 110.6, "gamma": 92.58}, "sites": [["Te", "2i", 0.1189, 0.4026, 0.2151], ["Te", "2i", 0.364, 0.0279, 0.7552], ["O", "2i", 0.0104, 0.8726, 0.7044], ["O", "2i", 0.14, 0.6838, 0.0665], ["O", "2i", 0.3874, 0.1504, 0.0699], ["F", "2i", 0.1762, 0.4606, 0.708], ["F", "2i", 0.3897, 0.8019, 0.5224]], "relaxed_in": "r²SCAN+rVV10", "starting_structure": "a calculated one from the Materials Project", "slab": {"atoms": 70, "thickness_A": 19.7, "surface_cell": {"a": 6.82, "b": 7.85, "gamma": 70.0}}}, "ground_state": {"method": "r²SCAN+rVV10", "program": "dft", "energy_above_hull_meV_per_atom": 0, "magnetic_order": "none"}, "run_times": {"this_property": ["The learned potential PET-OMat, first guess at the structure, which DFT may not use (14 atoms): 12 s on 4 vCPUs (AMD EPYC).", "The learned potential PET-OMat, screening and relaxations of candidate slabs, 3 runs (at most 128 atoms): from 84 s (1 face) to 4.1 min (13 faces) on 16 vCPUs, summing to 7.1 min.", "r²SCAN+rVV10 relaxation in a fixed cell, 6 runs (cell with vacuum): from 24 s (28 atoms, 12 k-points, 9 steps) to 53 s (70 atoms, 8 k-points, 7 steps) on 16 vCPUs, summing to 3.7 min.", "r²SCAN+rVV10 single point, 5 runs: from 6 s (14 atoms, 60 k-points) to 22 s (28 atoms, 16 k-points, cell with vacuum) on 4 vCPUs, summing to 56 s.", "r²SCAN+rVV10 single point, 7 runs (cell with vacuum): from 11 s (42 atoms, 4 k-points) to 32 s (42 atoms, 16 k-points) on 16 vCPUs, summing to 2.5 min.", "r²SCAN+rVV10 single point with band energies, 3 runs (cell with vacuum): from 57 s (42 atoms, 16 k-points, bands at 29 k-points) to 84 s (70 atoms, 9 k-points, bands at 20 k-points) on 16 vCPUs, summing to 3.6 min.", "r²SCAN+rVV10 single point with band energies, 2 runs (14 atoms, 36 k-points, bands at 1 k-point): 4 to 6 s each on 4 vCPUs (AMD EPYC).", "HSE06 single point with band energies (14 atoms, 36 k-points, bands at 6 k-points): 21 s on 16 vCPUs (Intel Xeon).", "HSE06 single point, 3 runs (cell with vacuum): from 43 s (28 atoms, 6 k-points) to 74 s (42 atoms, 6 k-points) on 16 vCPUs (Intel Xeon), summing to 2.8 min.", "Together these used 5.4 vCPU-hours.", "These runs were for 3 cuts of its faces together."]}}